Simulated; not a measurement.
{"fragment": "SiH2Cl2", "formula": "SiH2Cl2", "covered_by": "(Cp)*, 6 in the cell, or 4.0 a nm²", "abbreviations": {"Cp": "cyclopentadienyl, C5H5"}, "face": "CoSi₂(111)", "about": "Part of a network of reactions for the thermal atomic layer deposition of CoSi2 on itself. The slab was cut from the crystal at rev-vdW-DF2's lattice (a = 5.349 Å), and is 10.7 Å thick, with its lowest 50% of atoms held and Si outermost. In rev-vdW-DF2 it had the lowest surface energy of 18 endings of 9 low-index faces that aren't polar, each in its smallest cell, at chemical potentials midway between those of the film's equilibria with its two neighbouring solids. In rev-vdW-DF2's tests of this slab with Cl, CO and an adatom, a finer k-mesh than the energies' moved an energy of adsorption by up to 0.02 eV (1.6%), a wider cell (where the site was the same) by 0.01 eV (1.2%), and more held layers by 0.09 eV (7.5%), where the percentages are of those energies' mean size.", "method": "Plane-wave PAW DFT in our DFT code. rev-vdW-DF2 made the structures and vibrations, from starts that learned potentials proposed, and r²SCAN+rVV10, optB88-vdW and RPBE are single points on those structures. optB88-vdW is close kin to rev-vdW-DF2, so their agreement shows little. RPBE has no dispersion, so it binds large fragments too weakly, to the slab and to each other. A star marks what is adsorbed. Energies are electronic, with no zero-point energy unless they say so. PET-MAD ran with D3 dispersion. The slab is Co48Si96, with its lowest 72 atoms held, in a cell of 1.49 nm² by 30 Å, with a dipole correction. Its k-mesh is 2×2 shifted for structures and 3×3 shifted for energies, which are extrapolated from a Gaussian smearing of 0.2 eV. Each energy had a search for lower electronic states. rev-vdW-DF2's also tested for a magnet, and the other methods have spin only where it found one. In a bond or a structure the slab's atoms are marked (s) and the layer's (l), and z is from the slab's highest atom under the layer alone. Atoms count as bonded within 1.22 times the sum of their covalent radii plus 0.1 Å, and hollows of different stacking aren't told apart. Wavenumbers are with the slab held still, so by the reduced mass the stretch of a bond to one of its atoms is too low, by up to about half where that atom is much the lighter. The layer is held still too, so the stretch of a heavy atom's bond to one of its light atoms can be several times too low. The layer's copies are spectators, and whatever the equation names is added to them. Every structure has that same count, which stay whole on the slab but are arranged anew, and its energy is taken against the layer alone, as its own search arranged it, which needn't be the lowest way. What is added can squeeze the spectators into the rest of a small cell, which can cost more than on a wide face at this coverage. Only a metal atom that is added, bare or in a complex, may bond to spectators, and not if one of its ligands is their like. Any other bond to one counts as another species, and so as another step. Whether such a layer would form, or last at a process's temperature, isn't tested here.", "the_layer_alone_in_rev-vdW-DF2": {"copies_by_their_bonds": {"C to 1 Si": 3, "C to 1 Co; C to 1 Si (×2)": 1, "C to 1 Co; C to 1 Co and 1 Si; C to 1 Si": 1, "C to 1 Co and 1 Si (×4); C to 1 Si": 1}}, "known_errors": ["Against 9 binding energies of H, O and small molecules on Ru, Rh and Ir, derived from measurements, the mean absolute error was 0.33 eV (29% of the mean size) in rev-vdW-DF2, 0.49 (43%) in r²SCAN+rVV10, 0.33 (29%) in optB88-vdW and 0.29 (25%) in RPBE. In rev-vdW-DF2, all of them were too strong. RPBE's error is mostly that of NH₃ and two alkanes, which it binds too weakly or not at all. In rev-vdW-DF2, 7 differences between them of over 0.2 eV (0.61 on average) were 25% off, and 100% had the right sign. So rev-vdW-DF2 missed our pass mark (0.2 eV and 25%, with differences under 50% off and 85% right in sign). Trends between faces are barely tested. No measured case had a halogen, a precursor or a large ligand, or was on Mo or a compound.", "That check is of clean faces. Among spectators only two values were checked, water's binding among O on Ru and CO's barrier to burning among O on Rh (with 0.44 of a layer, against the measured 0.5), and the mean absolute error was 0.18 eV (20% of the mean size) in rev-vdW-DF2, 0.33 (37%) in r²SCAN+rVV10, 0.18 (21%) in optB88-vdW and 0.27 (30%) in RPBE. These are too few for a pass.", "A lower arrangement may exist. A fragment that is no step's reactant has seldom had such a start.", "Of 161 random states and tops on covered faces, a search twice as long from another seed found one lower by over 0.1 eV for 29 (18%), by 1.12 eV at most, and only a higher one for 25. It found one for 1 of the 2 that had none.", "In 14 random cases with no spin in the narrower cells, VASP's r²SCAN+rVV10 gave the saddles' heights over their two ends within 0.008 eV of this program's on average (1.0% of their mean size), and 0.04 eV at worst."], "search": "The learned potential PET-MAD relaxed 56 starts, and then 32 changes to the lowest. The starts brought the free molecule down onto the layer or into a hole in it, or took its poses from the clean face, so a lower form may lie behind a barrier. Some were set aside, as a spectator rose out of contact with the slab (2 starts). Another learned potential relaxed the lowest again. DFT relaxed 4 of the proposed structures.", "reaction": "SiH2Cl2(g) → SiH2Cl2*", "its_energy_eV": {"covered": {"rev-vdW-DF2": -0.43, "r²SCAN+rVV10": -0.45, "optB88-vdW": -0.58, "RPBE": 0.22, "range": "0.80 eV, 190% of their mean size (0.15 eV without RPBE)", "signs": "differ, but only by RPBE's"}, "clean": {"rev-vdW-DF2": -0.35, "r²SCAN+rVV10": -0.36, "optB88-vdW": -0.44, "RPBE": 0.18}}, "rise_from_the_clean_face_eV": {"rev-vdW-DF2": -0.08, "r²SCAN+rVV10": -0.09, "optB88-vdW": -0.13, "RPBE": 0.04, "range": "0.17 eV, of values near zero (0.05 eV without RPBE)", "signs": "differ, but only by RPBE's"}, "in_rev-vdW-DF2": {"bonded": "it lies clear of the slab", "bonded_on_the_clean_face": "no bond to the slab", "bonds_to_the_slab_Å": "none, and the nearest contact is 5.11 Å", "own_bonds_Å": {"Cl1–Si2": 2.07, "Si2–H3": 1.48, "Si2–H4": 1.48, "Si2–Cl5": 2.06}, "bader_charge_e": 0.01, "bader_charges_e": {"Cl1": -0.74, "Si2": 2.74, "H3": -0.62, "H4": -0.63, "Cl5": -0.74}, "work_function_eV": {"the_layer_alone": 4.06, "with_it": 3.85}, "wavenumbers_cm-1": "20 35 36 52 55 64 178 495 547 567 679 830 911 2205 2233", "to_the_nearest_spectators_Å": ["Cl1–H(l) 2.97", "Cl1–H(l) 2.99", "Cl5–H(l) 2.99"], "structure_Å": "Cl1 0.00 0.00 4.64; Si2 1.78 0.48 5.58; H3 2.71 -0.66 5.43; H4 1.46 0.81 6.99; Cl5 2.61 2.14 4.69; H(l) -1.17 1.38 2.29; H(l) 1.05 -2.42 3.23; H(l) 0.28 2.78 2.93"}, "notes": ["Some of the clean face's values are from a cell of another width."], "run_times": ["a search for a fragment's layers with the learned potential PET-MAD (244 atoms): 6,794 s on 16 vCPUs (AMD EPYC).", "anneals by molecular dynamics, and relaxations with a learned potential, and not DFT (204 atoms): 115 s on one shared H100.", "relaxations with a learned potential, and not DFT, 2 runs (204 to 209 atoms): 3 s each on one shared H100.", "rev-vdW-DF2 relaxation of a slab in our DFT code, 8 runs (204 to 209 atoms): 220 to 1,385 s each on 16 vCPUs (AMD EPYC, Intel Xeon).", "rev-vdW-DF2 single point on a slab in our DFT code, with a search for lower electronic states, 2 runs (204 to 209 atoms): 369 to 435 s each on 32 vCPUs (AMD EPYC).", "a search for a fragment's poses with the learned potential PET-MAD (149 atoms): 615 s on 16 vCPUs (AMD EPYC).", "a search for a fragment's poses among spectators with the learned potential PET-MAD (209 atoms): 1,246 s on 16 vCPUs (AMD EPYC).", "r²SCAN+rVV10 single point on a slab in our DFT code, with a search for lower electronic states, 2 runs (204 to 209 atoms): 197 to 258 s each on 32 vCPUs (AMD EPYC).", "optB88-vdW single point on a slab in our DFT code, with a search for lower electronic states, 2 runs (204 to 209 atoms): 70 to 72 s each on 32 vCPUs (AMD EPYC).", "RPBE single point on a slab in our DFT code, with a search for lower electronic states, 2 runs (204 to 209 atoms): 59 to 72 s each on 32 vCPUs (AMD EPYC).", "rev-vdW-DF2 single point on a slab in our DFT code, with a search for lower electronic states (204 atoms): 80 s on 16 vCPUs (AMD EPYC).", "rev-vdW-DF2 force constants of an adsorbate by finite differences in our DFT code (209 atoms): 1,986 s on 16 vCPUs (Intel Xeon)."]}